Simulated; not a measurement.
{"material": "monolayer SnS on RuAl(110)", "family": "contacts to monolayer semiconductors", "design": {"channel": "SnS", "contact": "RuAl", "face": null}, "system": "monolayer SnS on RuAl(110)", "channel": "SnS", "contact": "RuAl", "contact_structure": "B2", "contact_face": "(110)", "method": "One unstrained sheet on a slab of the contact, relaxed in r²SCAN+rVV10 by our DFT code, with 0.1 eV of Gaussian smearing, from a structure that the learned potential PET-MAD had chosen and relaxed. The free sheet's HSE06 band edges, with spin–orbit shifts from r²SCAN in VASP, are placed by the electrostatic potential at the sheet's innermost atoms. The values are the cells' weighted mean.", "check_against_measurements": {"summary": "Against published spectra of 18 monolayers on clean conductors (such as those of Bruix et al.), hole barriers were 0.20 eV off (root mean square, and 0.64 at worst), and the change from one channel to another 0.13 eV off, while three monolayer transistors' electron barriers (Xing et al. and Liu et al.) were 0.16 to 0.63 eV under the calculated ones. The change from one contact to another is much less sure: in those spectra it was 0.23 eV off, no better than predicting no change (0.20), and in devices, mostly of thicker flakes that were calculated as one sheet, it was 0.34 eV off against 0.42, a gain that rests on one laboratory's series, with only 5 of 14 large calculated changes measured at half their size or more. One more measured contact gave no result, as its relaxation didn't settle. A later comparison, with one spectrum each of MoSSe, WSSe, PtTe₂, phosphorene, arsenene and PbI₂ (such as that of Sakano et al.), was worse: their hole barriers were 0.38 eV off (0.73 for phosphorene), and a change of channel 0.41 eV, against 0.73 for predicting none. Beyond those, only the dichalcogenides of Mo and W, PtSe₂, InSe and GaSe were compared. The other properties, the metallic compounds and most of the other contacts weren't.", "properties": {"electron barrier": {"bar": "missed, with an error of 0.23 eV in a change of contact in spectra, against 0.20 for predicting no change, though it met the bar in devices and, over all the spectra, for a change of channel", "least_change_taken_as_resolved": "0.45 eV"}, "hole barrier": {"bar": "missed, with an error of 0.23 eV in a change of contact in spectra, against 0.20 for predicting no change, though it met the bar in devices and, over all the spectra, for a change of channel", "least_change_taken_as_resolved": "0.45 eV"}}, "failed": {"a barrier's change between two contacts, against spectra": "an error in a change of 0.23 eV, against a bar of 0.40 and 0.20 for predicting no change, though it beat that against devices"}}, "limits": "This is an ideal, clean and static contact to an undoped sheet, unlike a metal that is evaporated straight onto one. The free sheet's edges are moved rigidly, which leaves out the contact's screening of the gap and the mixing of their states. Barriers read from transistors can be far lower. Only pure Fe, Co and Ni have spin, and no charge density wave is looked for. The sheet can shift one thin slab's work function by up to about 0.3 eV.", "caution": "Some of these results are doubtful; see the notes after them.", "definitions": "The electron barrier is the sheet's conduction edge less the Fermi level, and the hole barrier the Fermi level less its valence edge. The spacing is between the two facing planes of atoms. The work of separation parts the two without letting either relax.", "free_sheet": {"structure": "puckered", "lattice_A": [3.959, 4.351], "ionisation_energy_eV": 5.134, "electron_affinity_eV": 2.996}, "values": {"electron_barrier_eV": 0.997, "hole_barrier_eV": 1.141, "work_function_of_slab_underside_eV": 4.804, "vacuum_level_change_on_adding_sheet_eV": -0.694, "rigid_work_of_separation_J_per_m2": 1.585, "spacing_between_outer_planes_A": 2.464}, "cells": [{"contact_thickness": "5 planes", "contact_strains": [0.0336, -0.0023], "area_A2": 51.68, "weight": 0.5, "values": {"electron_barrier_eV": 1.001, "hole_barrier_eV": 1.137, "work_function_of_slab_underside_eV": 4.808, "vacuum_level_change_on_adding_sheet_eV": -0.695, "rigid_work_of_separation_J_per_m2": 1.593, "spacing_between_outer_planes_A": 2.463}, "largest_force_eV_per_A": 0.013, "structure_from_learned_potential": {"cell_A": [[0.0, 4.351, 0.0], [-11.878, 0.0, 0.0], [0.0, 0.0, 28.005]], "symbols": ["Sn", "Sn", "S", "S", "Sn", "Sn", "S", "S", "Sn", "Sn", "S", "S", "Ru", "Ru", "Ru", "Ru", "Al", "Al", "Al", "Al", "Ru", "Ru", "Ru", "Ru", "Al", "Al", "Al", "Al", "Ru", "Ru", "Ru", "Ru", "Al", "Al", "Al", "Al", "Ru", "Ru", "Ru", "Ru", "Al", "Al", "Al", "Al", "Ru", "Ru", "Ru", "Ru", "Al", "Al", "Al", "Al"], "positions_A": [[-14.405, 4.204, 17.87], [-12.328, 6.494, 20.814], [-14.302, 4.755, 20.398], [-12.392, 6.934, 18.286], [-10.38, 4.325, 17.623], [-8.44, 6.493, 20.813], [-10.381, 4.795, 20.204], [-8.374, 6.933, 18.287], [-6.353, 4.195, 17.873], [-4.445, 6.385, 21.005], [-6.457, 4.753, 20.398], [-4.441, 6.866, 18.528], [0.012, -0.01, 15.359], [-2.928, 0.01, 15.358], [-5.976, 0.012, 15.357], [-8.92, -0.01, 15.352], [-10.393, 2.169, 15.224], [-1.512, 2.17, 15.303], [-4.453, 2.179, 15.35], [-7.395, 2.171, 15.307], [0.0, 2.175, 13.241], [-2.97, 2.175, 13.241], [-5.939, 2.175, 13.241], [-8.908, 2.175, 13.241], [-10.393, 0.0, 13.246], [-1.485, 0.0, 13.246], [-4.454, 0.0, 13.246], [-7.424, 0.0, 13.246], [0.0, 0.0, 11.15], [-2.97, 0.0, 11.15], [-5.939, 0.0, 11.15], [-8.908, 0.0, 11.15], [-10.393, 2.175, 11.157], [-1.485, 2.175, 11.157], [-4.454, 2.175, 11.157], [-7.424, 2.175, 11.157], [0.0, 2.175, 9.081], [-2.97, 2.175, 9.081], [-5.939, 2.175, 9.081], [-8.908, 2.175, 9.081], [-10.393, 0.0, 9.054], [-1.485, 0.0, 9.054], [-4.454, 0.0, 9.054], [-7.424, 0.0, 9.054], [0.0, 0.0, 7.0], [-2.97, 0.0, 7.0], [-5.939, 0.0, 7.0], [-8.908, 0.0, 7.0], [-10.393, 2.175, 7.013], [-1.485, 2.175, 7.013], [-4.454, 2.175, 7.013], [-7.424, 2.175, 7.013]]}, "structure_after_dft": {"cell_A": [[0.0, 4.351, 0.0], [-11.878, 0.0, 0.0], [0.0, 0.0, 28.005]], "symbols": ["Sn", "Sn", "S", "S", "Sn", "Sn", "S", "S", "Sn", "Sn", "S", "S", "Ru", "Ru", "Ru", "Ru", "Al", "Al", "Al", "Al", "Ru", "Ru", "Ru", "Ru", "Al", "Al", "Al", "Al", "Ru", "Ru", "Ru", "Ru", "Al", "Al", "Al", "Al", "Ru", "Ru", "Ru", "Ru", "Al", "Al", "Al", "Al", "Ru", "Ru", "Ru", "Ru", "Al", "Al", "Al", "Al"], "positions_A": [[-14.405, 4.206, 17.841], [-12.335, 6.498, 20.881], [-14.319, 4.805, 20.365], [-12.387, 7.027, 18.381], [-10.388, 4.331, 17.612], [-8.444, 6.496, 20.883], [-10.39, 4.846, 20.182], [-8.392, 7.026, 18.384], [-6.374, 4.206, 17.842], [-4.451, 6.407, 21.031], [-6.46, 4.804, 20.366], [-4.451, 6.935, 18.567], [0.011, -0.011, 15.341], [-2.927, -0.003, 15.313], [-5.981, -0.002, 15.313], [-8.92, -0.011, 15.34], [-10.393, 2.164, 15.216], [-1.512, 2.165, 15.28], [-4.454, 2.173, 15.329], [-7.396, 2.165, 15.281], [0.0, 2.175, 13.222], [-2.97, 2.175, 13.222], [-5.939, 2.175, 13.222], [-8.908, 2.175, 13.222], [-10.393, 0.0, 13.233], [-1.485, 0.0, 13.233], [-4.454, 0.0, 13.233], [-7.424, 0.0, 13.233], [0.0, 0.0, 11.149], [-2.97, 0.0, 11.149], [-5.939, 0.0, 11.149], [-8.908, 0.0, 11.149], [-10.393, 2.175, 11.145], [-1.485, 2.175, 11.145], [-4.454, 2.175, 11.145], [-7.424, 2.175, 11.145], [0.0, 2.175, 9.073], [-2.97, 2.175, 9.073], [-5.939, 2.175, 9.073], [-8.908, 2.175, 9.073], [-10.393, 0.0, 9.069], [-1.485, 0.0, 9.069], [-4.454, 0.0, 9.069], [-7.424, 0.0, 9.069], [0.0, 0.0, 6.996], [-2.97, 0.0, 6.996], [-5.939, 0.0, 6.996], [-8.908, 0.0, 6.996], [-10.393, 2.175, 7.012], [-1.485, 2.175, 7.012], [-4.454, 2.175, 7.012], [-7.424, 2.175, 7.012]]}}, {"contact_thickness": "6 planes", "contact_strains": [0.0336, -0.0023], "area_A2": 51.68, "weight": 0.5, "values": {"electron_barrier_eV": 0.993, "hole_barrier_eV": 1.145, "work_function_of_slab_underside_eV": 4.801, "vacuum_level_change_on_adding_sheet_eV": -0.693, "rigid_work_of_separation_J_per_m2": 1.576, "spacing_between_outer_planes_A": 2.465}, "largest_force_eV_per_A": 0.015, "structure_from_learned_potential": {"cell_A": [[0.0, 4.351, 0.0], [-11.878, 0.0, 0.0], [0.0, 0.0, 30.101]], "symbols": ["Sn", "Sn", "S", "S", "Sn", "Sn", "S", "S", "Sn", "Sn", "S", "S", "Ru", "Ru", "Ru", "Ru", "Al", "Al", "Al", "Al", "Ru", "Ru", "Ru", "Ru", "Al", "Al", "Al", "Al", "Ru", "Ru", "Ru", "Ru", "Al", "Al", "Al", "Al", "Ru", "Ru", "Ru", "Ru", "Al", "Al", "Al", "Al", "Ru", "Ru", "Ru", "Ru", "Al", "Al", "Al", "Al", "Ru", "Ru", "Ru", "Ru", "Al", "Al", "Al", "Al"], "positions_A": [[-19.299, 4.338, 19.719], [-17.36, 6.496, 22.904], [-19.3, 4.796, 22.3], [-17.298, 6.94, 20.376], [-15.268, 4.194, 19.967], [-13.364, 6.378, 23.101], [-15.379, 4.752, 22.49], [-13.358, 6.862, 20.624], [-11.443, 4.2, 19.968], [-9.37, 6.494, 22.91], [-11.342, 4.751, 22.495], [-9.429, 6.935, 20.383], [0.04, 0.009, 17.453], [-3.007, 0.012, 17.452], [-5.95, -0.007, 17.45], [-8.897, -0.009, 17.454], [-10.421, 2.17, 17.395], [-1.484, 2.178, 17.439], [-4.426, 2.172, 17.395], [-7.425, 2.172, 17.315], [0.0, 2.175, 15.33], [-2.97, 2.175, 15.33], [-5.939, 2.175, 15.33], [-8.908, 2.175, 15.33], [-10.393, 0.0, 15.344], [-1.485, 0.0, 15.344], [-4.454, 0.0, 15.344], [-7.424, 0.0, 15.344], [0.0, 0.0, 13.258], [-2.97, 0.0, 13.258], [-5.939, 0.0, 13.258], [-8.908, 0.0, 13.258], [-10.393, 2.175, 13.237], [-1.485, 2.175, 13.237], [-4.454, 2.175, 13.237], [-7.424, 2.175, 13.237], [0.0, 2.175, 11.142], [-2.97, 2.175, 11.142], [-5.939, 2.175, 11.142], [-8.908, 2.175, 11.142], [-10.393, 0.0, 11.171], [-1.485, 0.0, 11.171], [-4.454, 0.0, 11.171], [-7.424, 0.0, 11.171], [0.0, 0.0, 9.087], [-2.97, 0.0, 9.087], [-5.939, 0.0, 9.087], [-8.908, 0.0, 9.087], [-10.393, 2.175, 9.05], [-1.485, 2.175, 9.05], [-4.454, 2.175, 9.05], [-7.424, 2.175, 9.05], [0.0, 2.175, 7.0], [-2.97, 2.175, 7.0], [-5.939, 2.175, 7.0], [-8.908, 2.175, 7.0], [-10.393, 0.0, 7.018], [-1.485, 0.0, 7.018], [-4.454, 0.0, 7.018], [-7.424, 0.0, 7.018]]}, "structure_after_dft": {"cell_A": [[0.0, 4.351, 0.0], [-11.878, 0.0, 0.0], [0.0, 0.0, 30.101]], "symbols": ["Sn", "Sn", "S", "S", "Sn", "Sn", "S", "S", "Sn", "Sn", "S", "S", "Ru", "Ru", "Ru", "Ru", "Al", "Al", "Al", "Al", "Ru", "Ru", "Ru", "Ru", "Al", "Al", "Al", "Al", "Ru", "Ru", "Ru", "Ru", "Al", "Al", "Al", "Al", "Ru", "Ru", "Ru", "Ru", "Al", "Al", "Al", "Al", "Ru", "Ru", "Ru", "Ru", "Al", "Al", "Al", "Al", "Ru", "Ru", "Ru", "Ru", "Al", "Al", "Al", "Al"], "positions_A": [[-19.307, 4.34, 19.701], [-17.363, 6.51, 22.976], [-19.307, 4.858, 22.275], [-17.308, 7.041, 20.476], [-15.291, 4.22, 19.936], [-13.368, 6.424, 23.128], [-15.377, 4.823, 22.459], [-13.368, 6.956, 20.663], [-11.44, 4.219, 19.937], [-9.375, 6.506, 22.98], [-11.362, 4.821, 22.462], [-9.43, 7.038, 20.481], [0.042, -0.009, 17.404], [-3.013, -0.009, 17.404], [-5.951, -0.014, 17.425], [-8.896, -0.014, 17.424], [-10.42, 2.161, 17.376], [-1.485, 2.166, 17.426], [-4.427, 2.161, 17.375], [-7.424, 2.161, 17.31], [0.0, 2.175, 15.316], [-2.97, 2.175, 15.316], [-5.939, 2.175, 15.316], [-8.908, 2.175, 15.316], [-10.393, 0.0, 15.319], [-1.485, 0.0, 15.319], [-4.454, 0.0, 15.319], [-7.424, 0.0, 15.319], [0.0, 0.0, 13.238], [-2.97, 0.0, 13.238], [-5.939, 0.0, 13.238], [-8.908, 0.0, 13.238], [-10.393, 2.175, 13.24], [-1.485, 2.175, 13.24], [-4.454, 2.175, 13.24], [-7.424, 2.175, 13.24], [0.0, 2.175, 11.15], [-2.97, 2.175, 11.15], [-5.939, 2.175, 11.15], [-8.908, 2.175, 11.15], [-10.393, 0.0, 11.154], [-1.485, 0.0, 11.154], [-4.454, 0.0, 11.154], [-7.424, 0.0, 11.154], [0.0, 0.0, 9.081], [-2.97, 0.0, 9.081], [-5.939, 0.0, 9.081], [-8.908, 0.0, 9.081], [-10.393, 2.175, 9.071], [-1.485, 2.175, 9.071], [-4.454, 2.175, 9.071], [-7.424, 2.175, 9.071], [0.0, 2.175, 7.001], [-2.97, 2.175, 7.001], [-5.939, 2.175, 7.001], [-8.908, 2.175, 7.001], [-10.393, 0.0, 7.017], [-1.485, 0.0, 7.017], [-4.454, 0.0, 7.017], [-7.424, 0.0, 7.017]]}}], "notes_on_the_results": {"notes": ["the sheet is chemically bound, by over 1 J/m², so mixed states may lie in its gap, and the barriers only say where the free sheet's edges would lie"]}, "run_times": ["starting structure from the learned potential PET-MAD, 2 runs (52 to 60 atoms): 43 to 45 s each on 16 vCPUs (AMD EPYC).", "r²SCAN+rVV10 relaxation in our DFT code, 2 runs (52 to 60 atoms): 102 to 348 s each on 16 vCPUs (AMD EPYC, Intel Xeon).", "r²SCAN+rVV10 single point in our DFT code, 2 runs (52 to 60 atoms): 130 to 245 s each on 16 vCPUs (AMD EPYC, Intel Xeon).", "r²SCAN+rVV10 single points on the whole and its two parts in our DFT code, 2 runs (52 to 60 atoms): 108 to 244 s each on 16 vCPUs (Intel Xeon)."]}